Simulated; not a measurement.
{"material": "amorphous Ge₃₄Te₃₅Se₃₁", "nominal_atomic_percent": {"Ge": 34.0, "Se": 31.0, "Te": 35.0}, "how_its_cells_were_made": "A learned potential (a NEP) cooled 6 melts of about 100 atoms (starting temperature 1200 K) at 0.7 K/ps, under 0.3 GPa, and another, PET-MAD, annealed them. VASP, in r²SCAN+rVV10 without spin, then relaxed each glass's atoms and volume at 0 K. The melts were cooled under a load, which was chosen to bring six trial glasses near their measured densities. So fast a quench leaves more disorder than a real glass has, and the composition may really crystallise or unmix.", "cell": "Number 6 of 6. One cell's values scatter about the glass's.", "atoms_in_the_cell": {"Ge": 34, "Se": 31, "Te": 35}, "structure": {"method": "A learned potential's quench, last relaxed in r²SCAN+rVV10 by our DFT code.", "cubic_cell_side_angstrom": 14.742, "positions_angstrom": {"Ge": [[8.6, 7.41, 12.4], [8.82, 11.08, 7.65], [7.05, 12.86, 7.27], [9.64, 7.32, 8.45], [12.47, 12.96, 2.21], [12.7, 0.21, 14.7], [4.26, 3.98, 3.39], [8.28, 11.58, 11.57], [10.87, 5.2, 13.94], [0.33, 11.2, 7.79], [0.49, 3.62, 6.49], [7.22, 1.72, 6.4], [3.78, 10.81, 3.7], [9.23, 5.96, 10.5], [0.92, 9.61, 11.69], [8.6, 6.49, 4.44], [0.35, 14.55, 8.96], [10.72, 4.17, 2.62], [5.11, 7.39, 2.97], [1.38, 6.45, 1.93], [5.59, 5.93, 11.17], [4.0, 2.65, 6.72], [1.2, 13.43, 12.45], [6.93, 0.15, 13.57], [3.94, 5.62, 0.05], [12.4, 8.22, 11.83], [13.46, 4.6, 5.01], [2.24, 5.47, 8.88], [9.94, 11.64, 4.3], [14.04, 6.92, 7.79], [0.56, 11.86, 4.61], [8.42, 12.52, 0.98], [6.58, 12.82, 4.79], [11.56, 6.46, 2.44]], "Se": [[7.73, 11.16, 3.44], [13.54, 12.74, 8.69], [1.62, 11.03, 2.68], [9.68, 5.85, 6.49], [2.53, 4.17, 1.35], [2.93, 7.02, 3.78], [7.3, 10.91, 14.2], [13.48, 10.43, 11.96], [2.24, 13.98, 10.21], [12.45, 6.71, 0.24], [9.72, 7.92, 2.91], [11.27, 10.95, 2.43], [13.61, 12.75, 0.15], [1.19, 0.26, 6.76], [13.28, 6.8, 4.02], [5.95, 5.87, 1.33], [6.48, 7.45, 4.94], [6.27, 7.9, 12.34], [12.1, 2.9, 4.03], [1.76, 5.77, 6.59], [8.67, 5.93, 14.26], [10.88, 3.17, 0.45], [4.44, 13.11, 3.74], [7.33, 4.53, 10.31], [12.8, 4.75, 7.36], [14.34, 10.05, 5.81], [11.01, 0.04, 1.66], [2.66, 2.51, 4.73], [0.12, 5.8, 9.94], [13.85, 1.78, 9.4], [8.48, 4.27, 3.45]], "Te": [[10.74, 10.13, 6.2], [5.04, 11.39, 8.24], [4.21, 4.24, 12.62], [9.47, 1.93, 7.73], [11.87, 0.77, 12.33], [7.79, 0.42, 4.03], [6.12, 4.05, 6.12], [1.51, 9.36, 9.12], [10.12, 9.45, 12.83], [5.68, 12.75, 10.94], [5.29, 1.55, 2.34], [2.71, 7.95, 14.64], [10.23, 12.4, 9.5], [3.02, 3.02, 9.13], [1.64, 0.31, 1.4], [11.9, 8.51, 9.06], [5.73, 0.76, 11.32], [14.43, 2.06, 0.65], [14.37, 2.03, 11.92], [11.35, 4.72, 11.41], [4.2, 7.12, 9.32], [1.13, 7.06, 12.42], [3.79, 9.75, 6.08], [5.15, 9.7, 1.82], [3.05, 0.25, 13.78], [5.22, 0.4, 7.39], [2.63, 11.1, 12.88], [7.27, 2.14, 0.51], [13.77, 13.91, 4.26], [8.9, 0.14, 9.73], [9.24, 13.72, 13.07], [5.69, 12.88, 0.07], [2.28, 12.65, 6.53], [7.64, 8.97, 8.68], [10.11, 14.0, 5.34]]}}, "density": {"method": "The volume that VASP's r²SCAN+rVV10 gave after the learned potential's quench.", "known_error": "It was about 4% under the measured density in 32 chalcogenide glasses and films.", "g_per_cm3": 4.86}, "thermal_conductivity": {"method": "Calculated by the harmonic theory of Allen and Feldman, in r²SCAN+rVV10 without spin, by our plane-wave PAW DFT code. That relaxed the cell's atoms again at its volume, to 0.003 eV/Å, and found its force constants by perturbation theory, at 300 eV and Γ. They were interpolated to 4×4×4 wavevectors, with the long-ranged forces of the Born charges. A mode's diffusivity sums its couplings to the others by the heat flux, and we gave that sum's delta function a Gaussian's standard deviation of 0.34 meV, which is four spacings of the lower half of the modes. The modes have Bose–Einstein statistics, and the structure is frozen at every temperature. Anharmonicity, the long free paths of sound waves, any electrons' heat and a film's interfaces are left out.", "known_error": "It usually reads low, and it failed its check on changes. For about 35 chalcogenide glasses and films at room temperature, it gave a median of about 0.75 of the measured value, and 0.6 to 1.15 for eight in ten. Most bulk selenides read about 0.7, as did Ge₂Sb₂Te₅, the best-measured film, while one laboratory's films and two Te-rich glasses mostly read high. It followed the changes among bulk Ge–Ga–Se glasses, but among like tellurides it did worse than assuming none. Other temperatures are unchecked, and many such glasses soften or crystallise below 600 K.", "at_300_k_w_per_m_k": 0.136, "along_x_y_and_z_at_300_k_w_per_m_k": [0.146, 0.0983, 0.164], "by_temperature_w_per_m_k": {"100 K": 0.125, "150 K": 0.131, "200 K": 0.134, "250 K": 0.135, "300 K": 0.136, "400 K": 0.137, "500 K": 0.137, "600 K": 0.137}}, "dielectric_response": {"method": "Perturbation theory in r²SCAN+rVV10 by our DFT code, on one shifted k-point, with the ions' part from the harmonic modes at Γ. One soft mode can dominate that part in a cell.", "known_error": "These weren't checked against measurements, and defect levels in a quenched cell's gap can inflate them. In 99 chalcogenide cells the electronic constant was a median 6% above that of a method in VASP, and the static one 9%.", "electronic_dielectric_constant": 10.5, "static_dielectric_constant": 18.8, "mean_born_charges_e": {"Ge": 2.17, "Se": -1.69, "Te": -0.61}}, "run_times": ["r²SCAN+rVV10 relaxation, perturbation theory with a field and Allen–Feldman sums in our DFT code (100 atoms): 1,353 s on 16 vCPUs (AMD EPYC)."]}